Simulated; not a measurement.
{"formula": "Pb4ZrTi3O12", "space_group": "I4mm", "property": "point defect", "of": {"defect": "Zr on Ti's site", "site": ["Ti", "2a", 0, 0, 0.7703]}, "method": {"name": "HSE06 supercell at one k-point, with the atoms held where r²SCAN left them after a search in PBEsol, and corrected for its size", "program": "VASP 6.6.1, with our DFT code for the band gap and the permittivities, and pydefect 0.10.1 for the correction", "known_error": "This sort of defect wasn't checked systematically, but donors' levels deeper than 0.1 eV were 0.3 eV from measured ones on average, and anion vacancies' 0.5 eV."}, "notes": ["Where Zr has a partly filled d or f shell, its levels are less sure, since its structures and spins are r²SCAN's, and a hybrid too can misplace such a shell.", "An electron that might trap itself beside it wasn't sought. Only the nearest neighbours are listed, so longer bonds may be left out.", "In such a compound of Pb and Ti, HSE06's gap may be too wide as well as too narrow, and the levels' depths err with it.", "The remaining notes are on the crystal's structure and ground state.", "The gap in r²SCAN is typically 20 to 30% too narrow, by our tests."], "values": {"host_band_gap_eV": 3.33, "stable_charges": [0], "transition_levels": []}, "structure": {"cell": {"a": 7.869, "c": 8.669}, "sites": [["Pb", "8c", 0.241, 0.241, 0], ["Zr", "2a", 0, 0, 0.2853], ["Ti", "2a", 0, 0, 0.7703], ["Ti", "4b", 0, 0.5, 0.2744], ["O", "2a", 0, 0, 0.0594], ["O", "2a", 0, 0, 0.5675], ["O", "4b", 0, 0.5, 0.0734], ["O", "8d", 0.2482, 0, 0.8185], ["O", "8d", 0.2601, 0, 0.3261]], "relaxed_in": "r²SCAN", "starting_structure": "an ordered model of a disordered alloy, made by putting other elements into a structure from the Materials Project or the Crystallography Open Database and relaxing it with the learned potential PET-OMat"}, "ground_state": {"method": "r²SCAN", "program": "our DFT code", "energy_above_hull_meV_per_atom": 17, "magnetic_order": "none"}, "notes_on_the_results": {"notes": ["Charges from +2 to −2 were calculated, in a supercell of 80 atoms whose images lie 11.1 Å apart. There, at one mean-value k-point, away from Γ, VASP relaxed 16 defect structures with PBEsol, and then, with r²SCAN, the best at each charge that the defect held. A relaxation stops, often at its first step in the second functional, once it is predicted to gain under 4 meV more in the first or 8 meV in the second, and that gain is counted. One that runs out of steps may have up to 50 meV left. The size correction (after Kumagai and Oba) uses a static permittivity of 20 to 99 by axis. Of two sites it is on the one that is lowest at a charge of 0, by 0.24 eV in PBEsol. Its other charges were started only there, and on another site its levels may differ.", "VASP then ran HSE06 on one of the defect's structures and on the perfect cell, with the atoms held. Those are the states that were stable in r²SCAN or might become so, and the hybrid hasn't tested any other charge. The valence-band top is the perfect cell's highest level, moved by r²SCAN's step from its k-point to the true top, and the gap of 3.3 eV is HSE06's by our DFT code. These values leave out spin–orbit coupling, which narrows the ground state's gap by 0.02 eV.", "The defect is neutral at every Fermi level, with no level found in the gap. No positive state was found to be stable in the gap. No negative state was found to be stable in the gap.", "Counting from the valence-band top, the study from r²SCAN's energies, in the same gap, has no level in the gap.", "At a charge of 0, it has 6 O at 1.96 to 2.39 Å, where Ti had 6 O at 1.76 to 2.51 Å."]}, "run_times": {"this_property": ["Our DFT code, r²SCAN single point (20 atoms, 32 k-points): 10 s on 4 vCPUs (AMD EPYC).", "Our DFT code, HSE06 single point (20 atoms, 32 k-points): 41 s on 16 vCPUs (AMD EPYC).", "Our DFT code, r²SCAN single point with band energies (20 atoms, 4×4×4 k-mesh, bands at 4 k-points): 15 s on 4 vCPUs (AMD EPYC).", "Our DFT code, r²SCAN DFPT Γ-point phonons, permittivity and Born charges with their ground state (20 atoms, 75 k-points, 75-point k-mesh for the density and further k-points of its own for the field's response): 69 s on 16 vCPUs (AMD EPYC).", "Our DFT code, r²SCAN DFPT Γ-point phonons with their ground state (20 atoms, 6×6×6 k-mesh): 2.3 min on 16 vCPUs (AMD EPYC).", "pydefect, finite-size charge corrections, 18 runs: 2 to 5 s each on 4 vCPUs, summing to 56 s.", "Its runs, timed or not, include those on the perfect crystal, and the semilocal search for the defect's structures."]}}